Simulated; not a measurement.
{"formula": "CuSiO3·H2O", "space_group": "R-3", "property": "the elastic constants, and the bulk, shear and Young's moduli, in a hybrid", "method": {"name": "small strains in a hybrid, starting from the crystal as relaxed in r²SCANh", "program": "dft", "run_in": "r²SCANh", "as_run": ["The DFT code strained the relaxed crystal in r²SCANh. Its stresses aren't corrected for its coarse k-mesh, since we make no such correction for a magnetic insulator."], "in_general": "The crystal is strained slightly along each independent direction, in the hybrid that relaxed it and its own magnetic order. Each cell's atoms are relaxed on a coarse k-mesh, and r²SCAN's change of stress on a fine one corrects for that, except in a magnetic or correlated insulator, or where a strain nearly closes r²SCAN's gap. The moduli are Hill's means at 0 K. The DFT code relaxes the crystal and each strained cell's atoms, and gives the stresses. Our own scripts combine them and fit the constants."}, "notes": ["The DFT code strained the relaxed crystal in r²SCANh. Its stresses aren't corrected for its coarse k-mesh, since we make no such correction for a magnetic insulator."], "structure": {"cell": {"a": 14.555, "c": 7.736}, "sites": [["Cu", "18f", 0.0028, 0.406, 0.4358], ["H", "18f", 0.0289, 0.1526, 0.9525], ["H", "18f", 0.0616, 0.8862, 0.1913], ["Si", "18f", 0.0414, 0.8243, 0.5413], ["O", "18f", 0.0186, 0.7193, 0.4358], ["O", "18f", 0.0429, 0.861, 0.0732], ["O", "18f", 0.0656, 0.5585, 0.3817], ["O", "18f", 0.0716, 0.1804, 0.4164]], "relaxed_in": "r²SCANh", "starting_structure": "a measured one from the Crystallography Open Database"}, "values": {"bulk_modulus_in_GPa": 102, "shear_modulus_in_GPa": 46, "Young's_modulus_in_GPa": 119}, "notes_on_the_results": {"notes": ["Elastic constants in GPa (atoms relaxed under strains of about 1%, x along a and y in the plane of a and b, averaged over magnetic domains): C₁₁ = 164, C₁₂ = 75.9, C₁₃ = 64.5, C₃₃ = 181, C₄₄ = 45.9, C₁₄ = 11.5, C₁₅ = 6.0.", "A polycrystal, by Hill's mean: bulk modulus 102 GPa, shear modulus 45.5 GPa, Young's modulus 119 GPa, Poisson's ratio 0.31."]}, "run_times": {"this_calculation": ["r²SCANh relaxation in a fixed cell for the elastic constants, 13 runs (48 atoms, 18 k-points, spin-polarised): from 70 s (2 steps) to 4.5 min (6 steps) on 32 vCPUs, summing to 39 min."]}}